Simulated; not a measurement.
{"step": "Ru(CH3)F4* → RuF4* + CH3*", "face": "RuAl(100)", "about": "Part of a network of reactions for the thermal atomic layer deposition of RuAl on itself. The slab was cut from the crystal at rev-vdW-DF2's lattice (a = 2.993 Å), and is 8.8 Å thick, with its lowest 57% of atoms held and Al outermost. In rev-vdW-DF2 it had the lowest surface energy of 8 endings of 5 low-index faces that aren't polar, each in its smallest cell, at chemical potentials midway between those of the film's equilibria with its two neighbouring solids. In rev-vdW-DF2's tests of this slab with Cl, CO and an adatom, a finer k-mesh than the energies' moved an energy of adsorption by up to 0.02 eV (0.9%), a wider cell (where the site was the same) by 0.02 eV (0.9%), and more held layers by 0.02 eV (1.2%), where the percentages are of those energies' mean size.", "method": "Plane-wave PAW DFT in our DFT code. rev-vdW-DF2 made the structures and vibrations, from starts that learned potentials proposed, and r²SCAN+rVV10, optB88-vdW and RPBE are single points on those structures. optB88-vdW is close kin to rev-vdW-DF2, so their agreement shows little, and RPBE has no dispersion, so it binds large fragments too weakly. A star marks what is adsorbed. Each fragment is alone in its cell on a clean face, where a film that grows is crowded and rough. Energies are electronic, with no zero-point energy unless they say so. The slab is Al48Ru36, with its lowest 48 atoms held, in a cell of 1.07 nm² by 25 Å, with a dipole correction. Its k-mesh is 2×2 shifted for structures and 3×3 for energies, which are extrapolated from a Gaussian smearing of 0.2 eV. Each energy had a search for lower electronic states. rev-vdW-DF2's also tested for a magnet, and the other methods have spin only where it found one. Wavenumbers are with the slab held still, so by the reduced mass the stretch of a bond to one of its atoms is too low, by up to about half where that atom is much the lighter. Reactants and products are each at their lowest found, and apart, from runs that aren't among those timed here. Atoms count as bonded within 1.22 times the sum of their covalent radii plus 0.1 Å, and hollows of different stacking aren't told apart.", "search": "The learned potential PET-MAD began 18 scans and 40 guesses with the bonds half made, and refined the lowest, which it also tried at 24 other places. Another learned potential climbed from 32 copies of the lowest tops. DFT tried 2 of the lowest paths, and a lower one may exist. Moves between sites and conformers are taken to be faster than the step. One calculator jumped between all these structures, which is the likely cause of any warning on its trajectory's energy.", "known_errors": ["Against 15 barriers of small molecules on Ru, Rh, Ir and NiAl, derived from measurements (three are those of functionals that match molecular beams, one of them RPBE), the mean absolute error was 0.41 eV (46% of the mean size) in rev-vdW-DF2, 0.50 (55%) in r²SCAN+rVV10, 0.35 (39%) in optB88-vdW and 0.16 (18%) in RPBE. On average rev-vdW-DF2 put the 7 from the gas 0.56 eV (77%) too low, the 5 splittings on the surface 0.29 eV (31%) too low and the 3 recombinations 0.28 eV (22%) too high. In rev-vdW-DF2, 29 differences between them of over 0.2 eV (0.87 on average) were 58% off, and 86% had the right sign. So rev-vdW-DF2 missed our pass mark (0.2 eV and 25%, with differences under 50% off and 85% right in sign). RPBE met it. Trends between faces are barely tested. No measured case had a halogen, a precursor or a large ligand, or was on Mo or a silicide.", "In all 26 whole reactions that were checked against tabulated enthalpies (of metal halides, carbonyls and RuO₄), all four methods put the way from the gaseous precursor to the film too far uphill, by a mean 1.6 to 1.9 eV a molecule (47% to 57% of the mean size). Their spread doesn't show this error, and how it's shared among the steps is unknown.", "A random 162 steps were searched again on PET-MAD alone, about three times as hard and from another seed. In rev-vdW-DF2 its top was over 0.1 eV lower (about 14% of a typical barrier) in 24, and that much higher in 11. Only 10 of the lower ones were converged saddles that lead to the products, and those were at most 0.5 eV lower.", "As a test of the program alone, VASP made r²SCAN+rVV10 single points on the same structures for 1099 steps of smaller fragments without spin. Its barriers differed from our DFT code's by a mean 0.004 eV (0.6% of their mean size), and by at most 0.03."], "outcome": "The top is a saddle that was converged on DFT's forces, with a negative curvature along its mode. DFT relaxations from its two sides gave the structures before and after it. Those could stop at 0.05 eV/Å, so either may be a shelf and no true minimum.", "reaction_energy_eV": {"rev-vdW-DF2": -0.28, "r²SCAN+rVV10": -0.22, "optB88-vdW": -0.32, "RPBE": -0.3, "range": "0.10 eV, 36% of their mean size (0.10 eV without RPBE)", "signs": "agree"}, "in_rev-vdW-DF2": {"apart": {"Ru(CH3)F4*": "Ru to 4 Al; F to 1 Al (×4)", "RuF4*": "Ru to 4 Al and 1 Ru; F to 1 Al (×4)", "CH3*": "C to 1 Al"}, "along_the_path": {"before": {"eV_against_the_top_on_the_structures_mesh": -1.72, "parting_Ru1–C2_Å": 2.12, "bonded": "Ru to 4 Al and 1 Ru; C to 1 Al; F to 1 Al (×3)"}, "top": {"eV_against_the_top_on_the_structures_mesh": 0.0, "parting_Ru1–C2_Å": 2.61, "bonded": "Ru to 4 Al; C to 1 Al; F to 1 Al (×3)"}, "after": {"eV_against_the_top_on_the_structures_mesh": -1.44, "parting_Ru1–C2_Å": 4.49, "bonded": "Ru to 4 Al and 1 Ru; C to 1 Al; F to 1 Al (×3)"}}, "at_the_top": {"bonds_to_the_slab_Å": {"Ru1–Al(s)": [2.47, 2.57, 2.97, 3.1], "C2–Al(s)": [2.42], "F6–Al(s)": [1.76], "F7–Al(s)": [1.78], "F8–Al(s)": [1.81]}, "own_bonds_Å": {"C2–H3": 1.09, "C2–H4": 1.1, "C2–H5": 1.09, "Ru1–F6": 2.23, "Ru1–F7": 2.16, "Ru1–F8": 2.1, "Ru1–F9": 1.94}, "bader_charge_e": -3.06, "bader_charges_e": {"Ru1": 0.45, "C2": -0.57, "H3": 0.09, "H4": 0.02, "H5": 0.03, "F6": -0.84, "F7": -0.82, "F8": -0.8, "F9": -0.61}, "work_function_eV": {"clean": 3.36, "with_it": 5.29}, "largest_move_of_a_slab_atom_Å": 0.29, "wavenumbers_cm-1": "491i 71 88 123 149 155 165 173 186 206 250 260 295 325 342 444 448 454 470 552 644 751 1251 1375 2849 3072 3141"}}, "notes": ["Past the top further bonds part, to give RuF3* + CH3* + F*, so the path doesn't end at the equation's products, and any backward rate follows only from detailed balance."], "run_times": ["a search for a fragment's poses with the learned potential PET-MAD (93 atoms): 651 s on 16 vCPUs (AMD EPYC).", "a search for a step's saddles with the learned potential PET-MAD (93 atoms): 812 s on 16 vCPUs (AMD EPYC).", "rev-vdW-DF2 search for a saddle and its ends in our DFT code, with the learned potential PET-MAD choosing the steps, 2 runs (93 atoms): 3,503 to 3,600 s each on 16 vCPUs (AMD EPYC, Intel Xeon).", "rev-vdW-DF2 relaxation of a slab in our DFT code (84 atoms): 28 s on 16 vCPUs (AMD EPYC).", "rev-vdW-DF2 single point on a slab in our DFT code, with a search for lower electronic states, 3 runs (84 to 93 atoms): 19 to 272 s each on 16 vCPUs (AMD EPYC).", "r²SCAN+rVV10 single point on a slab in our DFT code, with a search for lower electronic states, 2 runs (84 to 93 atoms): 89 to 132 s each on 16 vCPUs (AMD EPYC).", "optB88-vdW single point on a slab in our DFT code, with a search for lower electronic states, 2 runs (84 to 93 atoms): 42 to 47 s each on 16 vCPUs (AMD EPYC).", "RPBE single point on a slab in our DFT code, with a search for lower electronic states, 2 runs (84 to 93 atoms): 21 to 36 s each on 16 vCPUs (AMD EPYC).", "searches for saddles and their ends with a learned potential, and not DFT (93 atoms): 50 s on one shared H100.", "rev-vdW-DF2 force constants of an adsorbate by finite differences in our DFT code, 2 runs (93 atoms): 397 to 568 s each on 16 vCPUs (AMD EPYC)."]}